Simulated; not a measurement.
{"formula": "Ca3AsP", "space_group": "P2_1/c", "property": "Seebeck coefficient against doping and temperature", "of": {"carriers": "electrons"}, "method": {"name": "Boltzmann equation at a constant relaxation time, on r²SCAN's bands with spin–orbit coupling and without rVV10", "program": "The DFT code and BoltzTraP2 26.3.1", "known_error": "In our only tests with gaps over 1 eV in r²SCAN, on three oxides and TiCoSb, whose gaps reach 2.2 eV, it fell short of all 14 measured coefficients, typically by a third. Our checks add no k-points between the lines that a note describes, so a value can occasionally be off by several times what they show, above all where many bands cross near an edge, as in a supercell."}, "notes": ["Each mass is that of one parabolic band with as many electrons and the same conductivity or Seebeck coefficient. Those are of the electrons alone, and count the undoped crystal's own among them.", "The values without an axis are for grains of all orientations side by side. In so low a symmetry the axes are the conductivity's principal ones, which are found anew at each doping and temperature.", "While one sign of carrier conducts, the coefficient depends on how the relaxation time changes with energy, and not on its length. The second set of values has scattering in proportion to the density of states, which in doped crystals missed measurements by more, nearly always falling short, and sometimes had the wrong sign.", "The highest power factor is sought among the dopings of 10¹⁷ to 10²¹ per cm³ that give the coefficient the carriers' own sign, and leave the Fermi level within 0.5 eV of the gap.", "Doping only moves the Fermi level in the static crystal's bands, which is crude at 10²¹ per cm³. Phonon drag and polarons are left out, and whether the crystal can be so doped or so heated isn't calculated.", "The remaining notes are on the crystal's structure and ground state.", "The gap in r²SCAN+rVV10 is typically 20 to 30% too narrow, by our tests."], "caution": "Some of these results are doubtful; see the notes after them.", "structure": {"cell": {"a": 8.356, "b": 7.879, "c": 8.093, "beta": 98.26}, "sites": [["Ca", "4e", 0.0609, 0.0098, 0.222], ["Ca", "4e", 0.2769, 0.1103, 0.5876], ["Ca", "4e", 0.3758, 0.6962, 0.4969], ["As", "4e", 0.4169, 0.0746, 0.262], ["P", "4e", 0.056, 0.7187, 0.0111]], "relaxed_in": "r²SCAN+rVV10", "starting_structure": "a calculated one from the Alexandria database"}, "values": {"net_doping_per_cm3": [1e+18, 1e+19, 1e+20, 1e+21], "seebeck_coefficient_microvolt_per_K": {"300 K": [-512, -330, -206, -89], "600 K": [-700, -502, -311, -137], "900 K": [-699, -554, -358, -168]}, "seebeck_coefficient_with_scattering_by_density_of_states_microvolt_per_K": {"300 K": [-364, -175, null, 42], "600 K": [-537, -339, -148, 0], "900 K": [-596, -421, -226, -58]}, "seebeck_coefficient_by_axis_microvolt_per_K": {"best conducting": {"300 K": [-518, -336, -209, -90], "600 K": [-700, -503, -311, -133], "900 K": [-737, -550, -353, -160]}, "second": {"300 K": [-510, -327, -197, -79], "600 K": [-692, -494, -303, -132], "900 K": [-702, -552, -356, -169]}, "third": {"300 K": [-498, -321, -221, -110], "600 K": [-719, -521, -332, -156], "900 K": [-601, -571, -376, -184]}}, "conductivity_over_relaxation_time_1e18_per_ohm_m_s": {"300 K": [0.033, 0.3, 2.1, 12], "600 K": [0.013, 0.13, 1.2, 9.3], "900 K": [0.0095, 0.09, 0.88, 7.4]}, "conductivity_over_relaxation_time_by_axis_1e18_per_ohm_m_s": {"best conducting": {"300 K": [0.044, 0.41, 3.0, 17], "600 K": [0.018, 0.18, 1.7, 13], "900 K": [0.013, 0.12, 1.2, 10]}, "second": {"300 K": [0.04, 0.37, 2.6, 14], "600 K": [0.015, 0.15, 1.4, 10], "900 K": [0.011, 0.1, 0.99, 8.2]}, "third": {"300 K": [0.015, 0.13, 0.86, 6.0], "600 K": [0.0062, 0.062, 0.59, 4.8], "900 K": [0.0052, 0.046, 0.46, 4.0]}}, "undoped_seebeck_coefficient_microvolt_per_K": {"600 K": 269, "900 K": 263}, "undoped_seebeck_coefficient_with_scattering_by_density_of_states_microvolt_per_K": {"600 K": -336, "900 K": -38}, "undoped_seebeck_coefficient_by_axis_microvolt_per_K": {"best conducting": {"600 K": 923, "900 K": 623}, "second": {"600 K": null, "900 K": 260}, "third": {"600 K": -670, "900 K": -514}}, "undoped_conductivity_over_relaxation_time_1e18_per_ohm_m_s": {"600 K": 2.8e-05, "900 K": 0.0033}, "undoped_conductivity_over_relaxation_time_by_axis_1e18_per_ohm_m_s": {"best conducting": {"600 K": 4.1e-05, "900 K": 0.0044}, "second": {"600 K": 2.4e-05, "900 K": 0.0035}, "third": {"600 K": 2e-05, "900 K": 0.002}}, "undoped_carriers_of_each_sign_per_cm3": {"600 K": 830000000000000.0, "900 K": 1.3e+17}, "fermi_level_above_the_conduction_band_bottom_eV": {"300 K": [-0.07, -0.01, 0.06, 0.14], "600 K": [-0.27, -0.15, -0.03, 0.11], "900 K": [-0.48, -0.31, -0.12, 0.07]}, "conductivity_mass_in_electron_masses": {"300 K": [0.86, 0.93, 1.3, 2.3], "600 K": [2.1, 2.1, 2.3, 3.0], "900 K": [3.1, 3.1, 3.2, 3.8]}, "seebeck_mass_in_electron_masses": {"300 K": [1.1, 1.3, 2.2, 3.1], "600 K": [2.5, 2.5, 2.6, 2.7], "900 K": [2.5, 2.5, 2.5, 2.4]}, "highest_power_factor_over_relaxation_time_1e10_W_per_m_K2_s": {"300 K": 13, "600 K": 19, "900 K": 21}, "doping_at_that_power_factor_per_cm3": {"300 K": 4e+20, "600 K": 6e+20, "900 K": 8e+20}, "seebeck_coefficient_at_that_power_factor_microvolt_per_K": {"300 K": -139, "600 K": -180, "900 K": -189}, "gap_of_these_bands_eV": 1.28}, "ground_state": {"method": "r²SCAN+rVV10", "program": "dft", "energy_above_hull_meV_per_atom": 36, "magnetic_order": "none"}, "notes_on_the_results": {"notes": ["The undoped crystal's own electrons and holes change the coefficient by 10 μV/K or more up to 10¹⁸ per cm³ at 900 K, and the second set's often at heavier doping and lower temperature too. Those values hang on the gap, and on giving electrons and holes the same relaxation time. r²SCAN usually makes a gap too narrow. HSE06 gives these bands a gap of 1.48 eV.", "The bands have a gap of 1.28 eV, against a gap of 1.28 eV without spin–orbit coupling.", "Within 0.3 eV of their bottom, the conduction bands have minima at Γ (one valley) and at the zone-boundary point k = (0, 0, 0.5) (one valley, shared by 2 bands, 0.10 eV higher). Here k is in the reciprocal axes of the conventional cell. Valleys with a barrier of under 15 meV between them count as one. Where two bands cross, the interpolation can make the crossing look like a valley.", "The sums count the calculated bands' states within 1.2 eV of the band edges, with BoltzTraP2's limit on the Fermi function's argument (fd._FD_XMAX) set to 60. For the second set, our script finds the mean squared velocity at each energy in bins of 0.005 meV, on up to eight randomly shifted k-meshes.", "BoltzTraP2 interpolated the bands from 407 k-points that symmetry leaves distinct, and misses further points near the edges by about 1 meV. The crystal's lattice planes lie up to 8.3 Å apart, so each k-point near a band edge was put on a line of 12 across the zone, at right angles to those planes. As a check, the sums were repeated with lines of half as many, and with a Fourier series that is smoother from one line to the next, each time with other random shifts. That changes the given tables of Seebeck coefficients and conductivities by 5% or less, with a coefficient's size taken as at least 86 μV/K and at most 500. Any that it changes by over 5%, or doesn't give, is null, as is an axis's coefficient wherever its conductivity is. So is any mass or power factor that rests on one, or itself changes by over 10%, or whose best doping isn't settled.", "The undoped values hang on the gap, and the coefficient above all on the assumption that electrons and holes have the same relaxation time. At 600 and 900 K the two sets disagree even in its sign, so the bands alone don't settle it. At 600 K they hold only for a perfect crystal, since a real one's defects can outnumber so few carriers. At 300 K so few carriers cross the gap that they aren't given."]}, "run_times": {"this_property": ["r²SCAN single point (20 atoms, 3×3×3 k-mesh): 14 s on 4 vCPUs (AMD EPYC).", "r²SCAN single point (20 atoms, 90 k-points): 16 s on 16 vCPUs (AMD EPYC).", "r²SCAN single point with band energies, 2 runs (20 atoms, 3×3×3 k-mesh): 10 s (bands at 15 k-points) and 18 s (bands at 53 k-points) on 16 vCPUs (AMD EPYC).", "r²SCAN+SOC single point with band energies, 3 runs (20 atoms, 3×3×3 k-mesh): from 52 s (bands at 14 k-points) to 1.9 min (bands at 123 k-points) on 16 vCPUs, summing to 4.1 min.", "r²SCAN+SOC single point with band energies, 2 runs (20 atoms, 3×3×3 k-mesh, bands at 138 k-points): 2.5 to 2.8 min each on 16 vCPUs (Intel Xeon).", "BoltzTraP2, band interpolation and Boltzmann transport, 3 runs (20 atoms, 18 bands): from 15 s to 18 s (both of those: 407 irreducible k-points) on 4 vCPUs (AMD EPYC), summing to 50 s.", "BoltzTraP2, band interpolation and search for valleys (20 atoms, 18 bands, 137 irreducible k-points): 2 s on 4 vCPUs (AMD EPYC).", "Together these used 2.8 vCPU-hours."]}}